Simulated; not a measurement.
{"formula": "AmMo(PO4)2", "space_group": "C2/m", "property": "refractive index and optical absorption", "method": {"name": "r²SCAN+U by independent particles, moved to HSE06's gap, without excitons, local fields, phonons or spin–orbit coupling", "program": "dft", "known_error": "We have no test on magnets, and in our tests on 54 other crystals with direct gaps over 1.2 eV, it missed the refractive index measured below the gap by 3% on average."}, "notes": ["Spin–orbit coupling, which is left out, splits a partly filled f shell, and may change the gap and this spectrum markedly.", "The onsets share the error of HSE06's gap. We have no test on such magnets, and in our tests on four magnetic dioxides of actinides HSE06 missed the measured gap by 0.3 eV on average.", "The remaining notes are on the crystal's structure and ground state.", "Nearly all the compounds of Am from which the hull is built are copies of like elements' compounds, so a missing competing phase is likelier than usual.", "A partly filled 5f shell has several states in r²SCAN, and a calculation can end in one that is up to 0.1 eV per atom above the lowest, with another gap and another ranking of the magnetic orders. In our tests against measurement, r²SCAN bound trivalent americium too weakly, by about 0.8 eV for each Am atom, and tetravalent by 0.4. So it can make americium divalent where it really isn't.", "The ground state's moments on americium are the spins alone, without the orbital moments that spin–orbit coupling brings. In trivalent americium, the usual kind, the orbital moment cancels the spin, so americium may really have no moment.", "r²SCAN puts the filled 5f levels of americium too high and the empty ones too low, so the real gap may be much wider than r²SCAN's, as it was by 1.5 to 2 eV in our tests of three dioxides.", "r²SCAN+U can choose the wrong magnetic order, or give one to a crystal that really has none."], "caution": "Some of these results are doubtful; see the notes after them.", "structure": {"cell": {"a": 8.019, "b": 5.272, "c": 7.313, "beta": 92.31}, "sites": [["Am", "2a", 0, 0, 0], ["Mo", "2c", 0, 0, 0.5], ["P", "4i", 0.3698, 0, 0.7331], ["O", "4i", 0.2537, 0, 0.5665], ["O", "4i", 0.2934, 0, 0.9213], ["O", "8j", 0.0184, 0.2576, 0.2736]], "relaxed_in": "r²SCAN+U (U = 2.7 eV on Mo)", "starting_structure": "a guess, made by putting other elements into another crystal's structure, with its cell estimated from like compounds, by learned potentials and a fit to DFT's volumes"}, "values": {"refractive_index_at_long_wavelengths": 1.83, "electronic_permittivity": 3.33, "refractive_index_at_589_nm": 1.97, "refractive_index_at_589_nm_by_polarisation": {"at 39° from b": 1.79, "at 41° from c": 1.88, "at 49° from c": 2.21}, "birefringence_at_long_wavelengths": 0.081, "birefringence_at_589_nm": 0.422, "abbe_number": null, "onset_of_direct_absorption_at_1_per_μm_eV": 2.12, "onset_above_band_gap_eV": 0.22, "onset_of_direct_absorption_at_10_per_μm_eV": 6.15, "direct_absorption_at_589_nm_per_μm": 0.53, "efficiency_of_an_ideal_solar_cell_0.5_μm_thick_by_direct_absorption_percent": 14.0}, "ground_state": {"method": "r²SCAN+U", "program": "dft", "energy_above_hull_meV_per_atom": 30, "magnetic_order": "antiferromagnetic"}, "notes_on_the_results": {"notes": ["Every transition is moved up by 1.19 eV, which makes the least direct gap 1.92 eV, as in HSE06. That is also its band gap, to within 0.02 eV.", "The transition across r²SCAN+U's least direct gap is forbidden or nearly so: its Kane energy 2|p|²/m is under 0.01 eV. No transition at that point up to 3.0 eV higher has a mean Kane energy of 1 eV.", "Some polarisation reaches 1 per μm at 1.94 eV, and at 2.44 eV all of them do, a spread of 0.51 eV. The first polarisation lies at 39° from a and the last at 40° from a, 2° apart. In between, the strongest absorption falls back to 0.51 per μm, at 2.09 eV.", "Up to 9 eV, the mean ε₂, smoothed by 0.1 eV, has peaks of 0.49 at 2.3 eV, 0.39 at 4.3 eV, 1.3 at 6.7 eV and 2.2 at 8.0 eV.", "Light of 589 nm lies above the direct gap, so the index there is the real part of a complex one, which we haven't tested and which can change fast with the wavelength. The mean index doesn't rise from 656 nm to 486, where it is 1.90 and 1.69, so it has no Abbe number.", "Sunlight (AM1.5G) offers 17.0 mA/cm² above the band gap of 1.90 eV, of which a film 500 nm thick on a mirror, with no reflection at its front, absorbs 9.6. With only the radiative loss of a perfect absorber with that gap, a film's efficiency would be 14.0%. That is as uncertain as the absorption near the edge.", "The shift exceeds the gap that it corrects, so the strength of the absorption near the edge is uncertain. Where that absorption is strong, the index is uncertain too, even at long wavelengths. In a magnet one shift for all transitions is crude, and those within an ion's own shell, which colour many such crystals, are missing. Its magnetic order, with its orbitals, has less symmetry than the given structure, and so adds to any difference between polarisations. Domains, or warmth, would average that part out. With Am, spin–orbit coupling could lower the edge by anything from almost nothing to about 1.2 eV, and no value from this spectrum is corrected for that. If p, d or f levels of Am form a band edge, spin–orbit coupling mixes them, which can brighten a weak or forbidden transition, though not one that parity forbids, and can shrink the spread between polarisations. r²SCAN+U misplaces the f levels of Am, so the transitions from or to them are unreliable.", "HSE06 can hold up moments and open a false gap in a compound of a 4d or 5d metal that is really a metal, as many ruthenates and molybdates are.", "The remaining notes are on the crystal's structure and ground state.", "One compound that might be among its lowest competing phases, AmMo₅O₈ (structure by analogy, space group P2_1/c, with 56 atoms in its primitive cell), went uncalculated, so the energy above the hull may be too low.", "In its magnetic order, a distortion strains the crystal by up to 1.9% and shifts atoms by up to 0.05 Å, which is averaged out in the structure that is given."]}, "run_times": {"this_property": ["HSE06 single point with band energies, 2 runs (24 atoms, 30 k-points, bands at 9 k-points, spin-polarised): 14 min each on 16 vCPUs (Intel Xeon).", "PBEsol+U single point, 2 runs (24 atoms, 12 k-points, spin-polarised): 23 to 54 s each on 4 vCPUs (Intel Xeon).", "PBEsol+U search for the lowest filling of the orbitals (24 atoms, 12 k-points, spin-polarised, light settings): 2.4 min on 4 vCPUs (Intel Xeon).", "r²SCAN+U single point with independent-particle optics, 2 runs (24 atoms, 128 k-points, spin-polarised): 3.5 min (1 k-point for the optics, 65 empty bands) and 43 min (103 empty bands, k·p interpolation between the k-points) on 16 vCPUs (Intel Xeon).", "Together these used 20 vCPU-hours."]}}